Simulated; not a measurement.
{"material": "amorphous Lu₄₈Zr₄₅Ta₇ oxide", "nominal_atomic_percent": {"Lu": 17.17, "O": 64.22, "Ta": 2.5, "Zr": 16.1}, "how_its_cells_were_made": "The learned potential PET-MAD-S 1.6 cooled 6 melts of about 102 atoms (starting temperature 3700 to 4300 K) at 82 to 95 K/ps, with its pressure corrected to DFT's, to 45% of their starting temperature, and then to 300 K in a few ps. VASP, in r²SCAN+rVV10 without spin, then relaxed each glass's atoms and volume at 0 K. Springs kept the hot anions from pairing. So fast a quench leaves more disorder than a real glass has, and the composition may really crystallise or unmix.", "cell": "Number 6 of 6. One cell's values scatter about the glass's.", "atoms_in_the_cell": {"Lu": 18, "O": 66, "Ta": 2, "Zr": 17}, "structure": {"method": "A learned potential's quench, last relaxed in r²SCAN+rVV10 by our DFT code.", "cubic_cell_side_angstrom": 11.05, "positions_angstrom": {"Lu": [[3.1, 9.68, 2.63], [8.19, 6.13, 3.75], [4.39, 6.41, 2.74], [9.89, 0.96, 8.68], [4.25, 3.64, 10.32], [0.2, 10.03, 5.39], [1.59, 4.55, 1.36], [6.14, 4.63, 7.14], [0.17, 5.49, 5.83], [2.32, 10.32, 8.61], [2.85, 8.09, 5.82], [5.34, 0.58, 7.48], [9.6, 3.01, 1.19], [6.44, 8.52, 1.13], [9.88, 10.64, 1.66], [9.61, 7.21, 0.58], [8.26, 0.17, 5.05], [2.98, 7.5, 10.89]], "O": [[9.28, 9.4, 5.78], [10.73, 8.66, 1.94], [5.27, 1.84, 3.66], [6.58, 6.68, 7.62], [9.92, 6.78, 7.03], [9.07, 2.57, 10.06], [10.65, 3.19, 7.83], [10.14, 6.72, 4.33], [0.98, 0.96, 8.73], [1.94, 0.61, 2.98], [4.83, 8.58, 6.61], [2.04, 4.24, 6.66], [6.48, 8.31, 10.03], [4.34, 0.42, 1.8], [3.79, 9.79, 4.6], [10.07, 9.84, 8.65], [6.41, 4.05, 10.42], [8.21, 4.11, 8.12], [2.79, 5.34, 10.68], [1.51, 8.5, 9.75], [3.9, 6.49, 4.85], [5.22, 1.65, 9.82], [8.34, 4.28, 2.52], [4.59, 10.01, 8.86], [1.46, 8.75, 4.22], [5.06, 4.0, 5.37], [1.49, 5.65, 4.19], [0.09, 6.02, 1.5], [2.54, 7.41, 2.0], [5.16, 8.41, 2.88], [3.9, 7.18, 8.88], [7.26, 9.12, 7.77], [7.71, 4.7, 5.43], [1.67, 6.7, 7.12], [2.86, 2.67, 0.8], [0.24, 3.62, 10.86], [8.46, 1.27, 1.76], [7.93, 2.23, 4.6], [8.58, 9.26, 0.54], [7.06, 10.36, 3.34], [7.78, 0.41, 9.26], [3.27, 0.92, 7.32], [6.42, 2.45, 7.49], [6.26, 3.13, 1.72], [10.55, 3.49, 5.16], [0.36, 3.02, 2.41], [1.29, 9.23, 7.06], [6.2, 5.36, 3.09], [2.62, 0.16, 10.58], [4.22, 9.05, 0.53], [6.32, 10.84, 5.82], [6.44, 10.7, 0.58], [2.32, 3.14, 9.11], [10.83, 0.85, 0.26], [8.74, 5.03, 0.04], [2.41, 2.6, 4.6], [0.69, 0.99, 5.97], [3.43, 4.29, 2.82], [7.83, 6.86, 1.71], [9.4, 7.59, 9.55], [10.26, 0.26, 3.79], [8.98, 1.21, 6.81], [5.45, 6.17, 0.79], [7.17, 7.69, 4.94], [4.37, 4.6, 8.37], [0.42, 5.8, 9.16]], "Ta": [[6.96, 4.95, 1.09], [5.5, 8.06, 8.36]], "Zr": [[1.75, 2.23, 7.21], [8.26, 9.47, 9.58], [6.5, 3.5, 3.94], [8.27, 7.85, 6.58], [4.61, 10.91, 10.79], [9.94, 4.42, 9.37], [2.47, 5.32, 8.5], [8.92, 3.13, 6.3], [7.16, 2.44, 9.37], [5.7, 9.25, 4.72], [3.15, 4.56, 4.9], [3.42, 2.02, 2.77], [0.61, 7.25, 3.05], [1.4, 1.82, 10.61], [6.54, 0.88, 2.17], [0.5, 1.89, 4.06], [0.11, 7.85, 8.42]]}}, "density": {"method": "The volume that VASP's r²SCAN+rVV10 gave after the learned potential's quench.", "known_error": "It was 4% from the measured density (root mean square) in 45 oxide glasses and dense films.", "g_per_cm3": 7.53}, "thermal_conductivity": {"method": "Calculated by the harmonic theory of Allen and Feldman, in r²SCAN+rVV10 without spin, by our plane-wave PAW DFT code. That relaxed the cell's atoms again at its volume, to 0.003 eV/Å, and found its force constants by perturbation theory, at 500 eV and Γ. They were interpolated to 4×4×4 wavevectors, with the long-ranged forces of the Born charges. A mode's diffusivity sums its couplings to the others by the heat flux, and we gave that sum's delta function a Gaussian's standard deviation of 1 meV, which is four spacings of the lower half of the modes. The modes have Bose–Einstein statistics, and the structure is frozen at every temperature. Anharmonicity, the long free paths of sound waves, any electrons' heat and a film's interfaces are left out.", "known_error": "It usually reads low, and it failed its check on films. For about 55 bulk oxide glasses at room temperature, it gave a median 0.8 of the measured value, and 0.65 to 1.1 for eight in ten. About a quarter of those were measured as diffusivities, which we multiplied by our own heat capacities. For 19 oxide and nitride films the median was 0.8 too, but that range was 0.5 to 1.6, and it predicted the changes between one laboratory's films no better than assuming none. In–Zn and In–Ga–Zn oxides read 0.45 to 0.75, and no oxide of Hf or Zr could be checked. Other temperatures are nearly unchecked, and the cold values can be much lower still, as Si₃N₄'s was at 100 K.", "at_300_k_w_per_m_k": 0.789, "along_x_y_and_z_at_300_k_w_per_m_k": [0.814, 0.758, 0.795], "by_temperature_w_per_m_k": {"100 K": 0.396, "150 K": 0.547, "200 K": 0.657, "250 K": 0.735, "300 K": 0.789, "400 K": 0.856, "500 K": 0.892, "600 K": 0.913}}, "dielectric_response": {"method": "Perturbation theory in r²SCAN+rVV10 by our DFT code, on a shifted 2×2×2 mesh, with the ions' part from the harmonic modes at Γ. One soft mode can dominate that part in a cell.", "known_error": "These weren't themselves checked against measurements. In 356 oxide cells both constants were a median 2% above those of a method in VASP, whose static constant erred by about 25% against measured oxides. That one was 1.6 to 1.8 times too high for five of nine films with much La or Zr, and only 0.4 to 0.6 of the four highest measured constants, those of Nb₂O₅, SrTa₂O₆, LaLuO₃ and a bismuth borate.", "electronic_dielectric_constant": 4.35, "static_dielectric_constant": 19.5, "mean_born_charges_e": {"Lu": 3.79, "O": -2.51, "Ta": 5.77, "Zr": 5.06}}, "run_times": ["r²SCAN+rVV10 relaxation, perturbation theory with a field and Allen–Feldman sums in our DFT code (103 atoms): 863 s on 16 vCPUs (AMD EPYC)."]}